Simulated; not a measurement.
{"formula": "La3Pd4Zn4", "space_group": "Immm", "property": "relaxed structure and formation energy", "method": {"name": "r²SCAN", "program": "dft", "known_error": "On alloys and other crystals with few anions or none in our tests, it missed measured formation enthalpies by 0.05 eV per atom and volumes by 1.5% on average."}, "notes": ["A learned potential took the relaxation's first steps, and DFT finished it. No distortion of lower symmetry was looked for, except any that an order of spins or orbitals brings, so the crystal may be unstable against one.", "The hull is built from a list of measured and predicted phases of these elements, in the same method. Most of those were relaxed by a learned potential and then loosely by DFT, which in a few left the potential's cell as it was.", "In our tests the cohesive energies of 22 transition metals missed by 0.4 eV per atom on average, and a compound carries its elements' errors in proportion.", "The states at the Fermi level are averaged over about 0.1 eV.", "A label such as La1 counts that element's sites, in the structure's order.", "Our list of phases has no other structure of this formula, so none was compared."], "structure": {"cell": {"a": 4.197, "b": 7.426, "c": 14.445}, "sites": [["La", "2a", 0, 0, 0], ["La", "4j", 0.5, 0, 0.3697], ["Pd", "4h", 0, 0.1981, 0.5], ["Pd", "4i", 0, 0, 0.2163], ["Zn", "8l", 0, 0.3103, 0.3272]], "relaxed_in": "r²SCAN", "before_relaxation": {"source": "a calculated one from the Materials Project", "space_group": "Immm", "cell": {"a": 4.204, "b": 7.439, "c": 14.419}, "sites": [["La", "2a", 0, 0, 0], ["La", "4j", 0.5, 0, 0.3703], ["Pd", "4h", 0, 0.1976, 0.5], ["Pd", "4i", 0, 0, 0.216], ["Zn", "8l", 0, 0.3099, 0.3266]]}}, "values": {"formation_energy_eV_per_atom": -0.721, "energy_above_hull_meV_per_atom": 0, "cohesive_energy_eV_per_atom": 3.82, "band_gap_eV": 0.0, "states_at_fermi_level_per_eV_per_atom": 0.49, "unenhanced_sommerfeld_coefficient_mJ_per_K2_per_mol_of_atoms": 1.15, "density_g_per_cm3": 8.14, "volume_Å3_per_atom": 20.46, "magnetic_order": "none", "dimensions_of_bonding": 3, "is_polar": false, "nearest_neighbours_Å": {"Pd–Zn": 2.6, "La–Pd": 3.05}, "neighbours": {"La1": "6 Pd (4 at 3.07 and 2 at 3.12 Å) and 8 Zn at 3.55 Å", "La2": "6 Pd (2 at 3.05 and 4 at 3.18 Å), 6 Zn (2 at 3.17 and 4 at 3.18 Å) and 1 La at 3.76 Å", "Pd1": "2 Zn at 2.63 Å (143° apart), 1 Pd at 2.94 Å and 6 La (2 at 3.07 and 4 at 3.18 Å)", "Pd2": "6 Zn (4 at 2.60 and 2 at 2.81 Å) and 3 La (2 at 3.05 and 1 at 3.12 Å)", "Zn": "4 Pd (2 at 2.60, 1 at 2.63 and 1 at 2.81 Å), 3 Zn (1 at 2.82 and 2 at 3.19 Å) and 5 La (1 at 3.17, 2 at 3.18 and 2 at 3.55 Å)"}, "lowest_mixture_of_other_formulas": [{"formula": "LaPdZn", "space_group": "Pnma", "share_of_atoms": 0.562, "formation_energy_eV_per_atom": -0.723, "structure_is_from": "the Materials Project"}, {"formula": "LaPd2Zn3", "space_group": "P6/mmm", "share_of_atoms": 0.307, "formation_energy_eV_per_atom": -0.64, "structure_is_by_analogy": true}, {"formula": "La6Pd13Zn4", "space_group": "Im-3m", "share_of_atoms": 0.131, "formation_energy_eV_per_atom": -0.825, "structure_is_from": "the Materials Project"}], "energy_above_that_mixture_meV_per_atom": -11}, "notes_on_the_results": {"notes": ["The formation energy is relative to double hcp La, fcc Pd (ferromagnetic in r²SCAN, unlike the real metal; the moments lower it by about 10 meV per atom) and hcp Zn.", "The relaxed crystal is itself among the listed phases, one from the Materials Project, and the Materials Project or the COD lists a sample in its space group.", "No lower state came from starting with parallel or opposed spins."]}, "run_times": {"relaxation_and_ground_state": ["r²SCAN single point, 10 runs (11 atoms): from 9 s (135 k-points, light settings) to 78 s (135 k-points, spin-polarised, light settings) on 4 vCPUs (AMD EPYC), summing to 5.5 min.", "r²SCAN single point, 3 runs (22 atoms, spin-polarised, light settings): from 38 s (120 k-points) to 2.2 min (96 k-points) on 16 vCPUs, summing to 4.8 min.", "r²SCAN relaxation (11 atoms, 192 k-points, 7 steps): 37 s on 16 vCPUs (AMD EPYC).", "r²SCAN single point with band energies (11 atoms, 192 k-points, bands at 171 k-points): 12 s on 16 vCPUs (AMD EPYC).", "Together these used 1.9 vCPU-hours."]}}